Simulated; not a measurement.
{"formula": "Ag2NiCl4", "space_group": "Cmmm", "property": "effective masses", "method": {"name": "r²SCAN+U without spin–orbit coupling or phonons, as the bare bands' conductivity masses, averaged over each edge's carriers at 300 K", "program": "The DFT code and BoltzTraP2 26.3.1"}, "notes": ["A carrier's mass is the harmonic mean over directions.", "The distance to the next band is the least at one k-point, among the states within 0.1 eV of the edge.", "The moments are held in their order, which a real crystal may have lost at 300 K. Another order, even of nearly the same energy, can halve or double a heavy mass.", "Values are capped at 50 mₑ. A heavier mass is only rough, and the interpolation's noise can make it far too light.", "These masses can depend strongly on the U, and with the same U two codes differed by a quarter in one of our tests. Real carriers in such a crystal may hop as small polarons, which are left out.", "The remaining notes are on the crystal's structure and ground state.", "In our tests on five chlorides and bromides, the gap in r²SCAN with a U was up to 1.5 eV too narrow.", "r²SCAN+U can choose the wrong magnetic order, or give one to a crystal that really has none."], "caution": "Some of these results are doubtful; see the notes after them.", "structure": {"cell": {"a": 8.228, "b": 10.869, "c": 3.599}, "sites": [["Ag", "4e", 0.25, 0.25, 0], ["Ni", "2c", 0.5, 0, 0.5], ["Cl", "4g", 0.2981, 0, 0], ["Cl", "4j", 0, 0.2761, 0.5]], "relaxed_in": "r²SCAN+U (U = 2.4 eV on Ni)", "starting_structure": "a calculated one, made by putting other elements into a structure from the Materials Project or the Crystallography Open Database and relaxing it with the learned potential PET-OMat"}, "values": {"electron_mass_mₑ": 5.8, "electron_masses_by_direction_mₑ": {"along c": 2.1, "along a": 21, "along b": "over 50"}, "electron_density_of_states_mass_mₑ": 10, "effective_density_of_conduction_states_at_300_K_per_cm3": 8.1e+20, "distance_to_the_next_conduction_band_of_its_spin_eV": 0.0, "hole_mass_mₑ": 0.79, "hole_masses_by_direction_mₑ": {"along a": 0.45, "along c": 0.69, "along b": 6.5}, "hole_density_of_states_mass_mₑ": 1.8, "effective_density_of_valence_states_at_300_K_per_cm3": 5.9e+19, "distance_to_the_next_valence_band_of_its_spin_eV": 0.01}, "ground_state": {"method": "r²SCAN+U", "program": "dft", "energy_above_hull_meV_per_atom": 22, "magnetic_order": "antiferromagnetic"}, "notes_on_the_results": {"notes": ["Electrons: 2.12 mₑ along c, 21.1 along a and 680 along b, with a harmonic mean of 5.75. Their density-of-states mass, with all bands and valleys, is 10.2 mₑ. At the edge's own wavevector, the next band of its spin lies 0.16 eV higher. Among the states within 0.1 eV of the edge, that vertical distance falls to zero.", "The gap of these bands, 1.71 eV, is well under HSE06's, 2.94, but HSE06 can overstate the gaps of such compounds, so either may be the nearer.", "The magnetic cell is twice as large as the crystal's primitive cell. That folds the bands, so the next band can be the same one, brought from another wavevector."], "on_the_method": {"known_error": "We have no test on magnets or on bands as narrow as its electrons', whose masses depend strongly on the functional and the U, and whose real carriers often hop as small polarons."}}, "run_times": {"this_property": ["r²SCAN+U single point with band energies, 7 runs (14 atoms, 128 k-points, spin-polarised): from 8 s (bands at 1 k-point) to 77 s (bands at 320 k-points) on 16 vCPUs, summing to 5.1 min.", "BoltzTraP2, band interpolation and Boltzmann transport (14 atoms, 12 bands, 676 irreducible k-points): 25 s on 4 vCPUs (Intel Xeon).", "Together these used 83 vCPU-minutes."]}}